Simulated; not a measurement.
{"formula": "LiAlO2", "space_group": "R-3m", "property": "Seebeck coefficient against doping and temperature", "of": {"carriers": "holes"}, "method": {"name": "Boltzmann equation at a constant relaxation time, on r²SCAN's bands with spin–orbit coupling", "program": "The DFT code and BoltzTraP2 26.3.1", "known_error": "In our only tests with gaps over 1 eV in r²SCAN, on three oxides and TiCoSb, whose gaps reach 2.2 eV, it fell short of all 14 measured coefficients, typically by a third."}, "notes": ["BoltzTraP2 interpolated the bands from 311 k-points that symmetry leaves distinct, and misses further points near the edges by about 2 meV.", "Each mass is that of one parabolic band with as many holes and the same conductivity or Seebeck coefficient.", "The values without an axis are for grains of all orientations side by side.", "While one sign of carrier conducts, the coefficient depends on how the relaxation time changes with energy, and not on its length. The second set of values has scattering in proportion to the density of states, which in doped crystals missed measurements by more, nearly always falling short, and sometimes had the wrong sign.", "Doping only moves the Fermi level in the static crystal's bands, which is crude at 10²¹ per cm³. Phonon drag and polarons are left out, and whether the crystal can be so doped or so heated isn't calculated.", "The remaining notes are on the crystal's structure and ground state.", "The measured crystal that matches it was made under high pressure, and may be only metastable at normal pressure.", "The gap in r²SCAN is typically 20 to 30% too narrow, by our tests."], "caution": "Some of these results are doubtful; see the notes after them.", "values": {"net_doping_per_cm3": [1e+18, 1e+19, 1e+20, 1e+21], "seebeck_coefficient_microvolt_per_K": {"300 K": [726, 528, 329, 136], "600 K": [801, 603, 405, 212], "900 K": [856, 658, 460, 266]}, "seebeck_coefficient_with_scattering_by_density_of_states_microvolt_per_K": {"300 K": [708, 510, 312, 117], "600 K": [764, 566, 367, 170], "900 K": [807, 609, 411, 215]}, "seebeck_coefficient_by_axis_microvolt_per_K": {"a": {"300 K": [728, 530, 332, 141], "600 K": [825, 627, 430, 241], "900 K": [891, 693, 496, 302]}, "c": {"300 K": [725, 527, 328, 134], "600 K": [789, 591, 393, 197], "900 K": [834, 635, 437, 241]}}, "conductivity_over_relaxation_time_1e18_per_ohm_m_s": {"300 K": [0.015, 0.15, 1.5, 14], "600 K": [0.014, 0.14, 1.3, 13], "900 K": [0.012, 0.12, 1.2, 12]}, "conductivity_over_relaxation_time_by_axis_1e18_per_ohm_m_s": {"a": {"300 K": [0.0068, 0.068, 0.67, 6.6], "600 K": [0.0067, 0.067, 0.67, 6.8], "900 K": [0.0071, 0.071, 0.71, 7.2]}, "c": {"300 K": [0.031, 0.31, 3.1, 30], "600 K": [0.027, 0.27, 2.7, 26], "900 K": [0.023, 0.23, 2.3, 22]}}, "fermi_level_below_the_valence_band_top_eV": {"300 K": [-0.16, -0.1, -0.04, 0.04], "600 K": [-0.37, -0.25, -0.13, 0.0], "900 K": [-0.6, -0.42, -0.24, -0.05]}, "conductivity_mass_in_electron_masses": {"300 K": [1.9, 1.9, 1.9, 2.0], "600 K": [2.1, 2.1, 2.1, 2.2], "900 K": [2.3, 2.3, 2.3, 2.3]}, "seebeck_mass_in_electron_masses": {"300 K": [6.0, 6.0, 6.0, 5.3], "600 K": [5.4, 5.4, 5.4, 5.3], "900 K": [5.5, 5.5, 5.5, 5.5]}, "highest_power_factor_over_relaxation_time_1e10_W_per_m_K2_s": {"300 K": 28, "600 K": 59, "900 K": 85}, "doping_at_that_power_factor_per_cm3": {"300 K": 7e+20, "600 K": 1e+21, "900 K": 1e+21}, "seebeck_coefficient_at_that_power_factor_microvolt_per_K": {"300 K": 167, "600 K": 212, "900 K": 266}, "gap_of_these_bands_eV": 7.47}, "structure": {"cell": {"a": 2.797, "c": 14.162}, "sites": [["Li", "3a", 0, 0, 0], ["Al", "3b", 0, 0, 0.5], ["O", "6c", 0, 0, 0.2385]], "relaxed_in": "r²SCAN", "starting_structure": "a measured one from the Crystallography Open Database"}, "ground_state": {"method": "r²SCAN", "program": "dft", "energy_above_hull_meV_per_atom": 0, "magnetic_order": "none"}, "notes_on_the_results": {"notes": ["The bands have a gap of 7.47 eV, against a gap of 7.47 eV without spin–orbit coupling.", "Within 0.3 eV of their top, the valence bands have maxima at a point near k = (0.09, 0.09, 0) (one valley) and at Γ (one valley, 0.18 eV lower). Here k is in the reciprocal axes of the conventional cell. Valleys with a barrier of under 15 meV between them count as one.", "The highest power factor is sought among the dopings of 10¹⁷ to 10²¹ per cm³ that give the coefficient the carriers' own sign, and leave the Fermi level within 0.5 eV of the gap. At 600 and 900 K it is still rising at one of those limits."]}, "run_times": {"this_property": ["r²SCAN+SOC single point with band energies, 3 runs (4 atoms, 256 k-points): from 3 s (bands at 18 k-points) to 6 s (bands at 132 k-points) on 4 vCPUs (AMD EPYC), summing to 14 s.", "BoltzTraP2, band interpolation and Boltzmann transport (4 atoms, 6 bands, 311 irreducible k-points): 17 s on 4 vCPUs (AMD EPYC).", "BoltzTraP2, band interpolation and search for valleys (4 atoms, 6 bands, 311 irreducible k-points): 11 s on 4 vCPUs (AMD EPYC).", "Together these used 2.8 vCPU-minutes."]}}